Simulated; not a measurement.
{"formula": "Ni3(AsO4)2", "space_group": "Cmce", "property": "a calculation that gave no result", "of": {"calculation": "magnetocrystalline anisotropy", "settings": {"functional": "r2SCAN", "self-consistent": false}}, "method": {"name": "magnetocrystalline anisotropy, for the crystal as relaxed in r²SCAN+U (U = 2.4 eV on Ni)", "program": "dft"}, "notes": ["The remaining notes are on the crystal's structure and ground state.", "In our tests on oxides of divalent Mn or Ni, the gap in r²SCAN with a U was mostly too narrow, by up to 1.8 eV.", "r²SCAN+U can choose the wrong magnetic order, or give one to a crystal that really has none."], "caution": "The crystal's structure or ground state is in some doubt; see the notes after the results.", "structure": {"cell": {"a": 5.929, "b": 11.277, "c": 8.177}, "sites": [["Ni", "4a", 0, 0, 0], ["Ni", "8e", 0.25, 0.1332, 0.25], ["As", "8f", 0, 0.1241, 0.6156], ["O", "8f", 0, 0.0021, 0.7487], ["O", "8f", 0, 0.2468, 0.7338], ["O", "16g", 0.2362, 0.1207, 0.5001]], "relaxed_in": "r²SCAN+U (U = 2.4 eV on Ni)", "starting_structure": "a measured one from the Crystallography Open Database"}, "ground_state": {"method": "r²SCAN+U", "program": "dft", "energy_above_hull_meV_per_atom": 0, "magnetic_order": "ferrimagnetic", "kind_of_order_is_decided_in_this_method": false}, "notes_on_the_results": {"notes": ["The anisotropy is not settled, since the spins' response to spin–orbit coupling comes out unstable. An unstable response may be the method's fault, or the calculated collinear order may be no minimum.", "The remaining notes are on the crystal's structure and ground state.", "The magnetic order is undecided, since the lowest states are too close to rank with confidence."]}, "run_times": {"this_calculation": ["r²SCAN single point with force-theorem magnetic anisotropy, stopped by an error, 3 runs (26 atoms, 45 k-points, spin-polarised): 61 to 98 s each on 16 vCPUs (AMD EPYC), summing to 3.7 min."]}}